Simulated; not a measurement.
{"formula": "KCdSb", "space_group": "P4/nmm", "property": "point defect", "of": {"defect": "K vacancy"}, "method": {"name": "HSE06 supercell at one k-point, with the atoms held where r²SCAN+rVV10 left them after a search in PBEsol, and corrected for its size", "program": "VASP 6.6.1, with our DFT code for the band gap and the permittivities, and pydefect 0.10.1 for the correction", "known_error": "This sort of defect wasn't checked systematically, but donors' levels deeper than 0.1 eV were 0.3 eV from measured ones on average, and anion vacancies' 0.5 eV; those tests had no host whose gap r²SCAN closes."}, "notes": ["Charges from +1 to −1 were calculated, in a supercell of 48 atoms whose images lie 12.6 Å apart. There, at one mean-value k-point, away from Γ, VASP relaxed five defect structures with PBEsol, and then, with r²SCAN+rVV10, the best at each charge that the defect held. A relaxation stops, often at its first step in the second functional, once it is predicted to gain under 4 meV more in the first or 8 meV in the second, and that gain is counted. One that runs out of steps may have up to 50 meV left. The size correction (after Kumagai and Oba) uses a static permittivity of 9.7 to 19.0 by axis, from our DFT code's perturbation theory with r²SCAN. That functional gives this crystal a direct gap of only 0.08 eV, so the permittivity is a rough one, from a coarse k-mesh that avoids the points of high symmetry.", "A shallow level's depth isn't the hybrid's own, since the model takes its mass and permittivity from the study in r²SCAN.", "The remaining notes are on the crystal's structure and ground state.", "A real form can lie above another if it is made at high pressure or temperature. DFT can also misrank two forms, as r²SCAN puts rutile above anatase, and hcp Co above bcc."], "caution": "Some of these results are doubtful; see the notes after them.", "values": {"host_band_gap_eV": 0.37, "stable_charges": [0, -1], "transition_levels": [{"charges": "0/-1", "above_valence_band_eV": 0.03, "below_conduction_band_eV": 0.34, "kind": "shallow acceptor"}]}, "structure": {"origin_choice": 2, "cell": {"a": 4.786, "c": 8.218}, "sites": [["K", "2c", 0.25, 0.25, 0.3431], ["Cd", "2a", 0.75, 0.25, 0], ["Sb", "2c", 0.25, 0.25, 0.7877]], "relaxed_in": "r²SCAN+rVV10", "starting_structure": "a calculated one from the Materials Project"}, "ground_state": {"method": "r²SCAN+rVV10", "program": "our DFT code", "energy_above_hull_meV_per_atom": 6, "magnetic_order": "none"}, "notes_on_the_results": {"notes": ["VASP then ran HSE06 on two of the defect's structures and on the perfect cell, with the atoms held. Those are the states that were stable in r²SCAN or might become so, and the hybrid hasn't tested any other charge. The valence-band top is the perfect cell's highest level, moved by r²SCAN's step from its k-point to the true top, and the gap of 0.4 eV is HSE06's by our DFT code. Spin–orbit coupling is left out, and may narrow that gap by up to a few tenths of an eV.", "As the Fermi level rises through the gap, the defect's charge goes from 0 to −1. (0/−1) is shallow: no deeper state of its hole was found, and a hydrogen-like model with a calculated band mass of 0.51 free-electron masses binds it by roughly 0.03 eV. No positive state was found to be stable in the gap.", "Counting from the valence-band top, the study from r²SCAN+rVV10's energies, in the same gap, has (0/−1) shallow, about 0.03 eV from the valence-band top by a hydrogen-like model.", "At a charge of −1, its 5 nearest Sb (at first 3.55 to 3.65 Å away) move by under 0.05 Å on average, its 4 nearest Cd (at first 3.70 Å away) move about 0.05 Å inwards, and its 4 nearest K (at first 4.26 Å away) move about 0.1 Å inwards.", "In HSE06 some of the charge is in a band at a charge of 0, so that state is left out.", "These further numbers aren't settled. A state at a charge of 0 isn't counted, since some of the charge is in a band. If it is counted, then by HSE06's own states, at 0 and −1, (0/−1) lies 0.26 eV inside the valence band. The energy of so spread a hole depends on the cell. At its one k-point, the perfect crystal's highest filled level lies 0.48 eV below the valence-band top, and the hole gains up to 0.09 eV by exchange with itself.", "In r²SCAN+rVV10 the crystal's bands meet or nearly do, so its step to the valence-band top is rough.", "The remaining notes are on the crystal's structure and ground state.", "The crystal lies 6 meV per atom above another structure of this formula, one built by analogy with a form of NaCdSb, in space group Pnma.", "In r²SCAN+rVV10, a gap as narrow as this crystal's is often half the real one, or less."]}, "run_times": {"this_property": ["Our DFT code, r²SCAN single point, 2 runs (6 atoms): 9 s (75 k-points) and 17 s (486 k-points) on 4 vCPUs.", "Our DFT code, r²SCAN single point with band energies, 4 runs (6 atoms, 256 k-points): from 11 s (bands at 4 k-points) to 20 s (bands at 126 k-points) on 4 vCPUs (AMD EPYC), summing to 58 s.", "Our DFT code, HSE06 single point with band energies, 6 runs (6 atoms, 72 k-points): from 50 s (bands at 3 k-points) to 77 s (bands at 6 k-points) on 16 vCPUs (AMD EPYC), summing to 6.1 min.", "Our DFT code, r²SCAN single point with band energies (6 atoms, 108 k-points, bands at 4 k-points): 6 s on 4 vCPUs (AMD EPYC).", "Our DFT code, r²SCAN DFPT permittivity and Born charges with their ground state (6 atoms, 75 k-points): 4.0 min on 4 vCPUs (AMD EPYC).", "Our DFT code, r²SCAN DFPT Γ-point phonons with their ground state (6 atoms, 75 k-points): 8.1 min on 4 vCPUs (AMD EPYC).", "pydefect, finite-size charge corrections, 5 runs: 2 s each on 4 vCPUs, summing to 10 s.", "Its runs, timed or not, include those on the perfect crystal, and the semilocal search for the defect's structures."]}}